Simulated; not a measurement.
{"formula": "Ge2MoF8", "space_group": "P-1", "property": "magnetic ground state among collinear orders", "method": {"name": "r²SCAN+U+rVV10 (U = 2.7 eV on Mo)", "program": "dft", "known_error": "On oxides and halides with a U in our tests, it told rightly whether a magnet has a net moment or is an antiferromagnet in 158 of 184, missed measured ordered moments by 0.3 μB on average, and gave an order to 10 of 11 that really have none. Its competing phases and elements may have used any of our builds. Put on one zero, their energies agreed within 0.13 meV per atom in nine of ten, but about one magnetic run in fifty ended in another state."}, "notes": ["The moments are spins alone, and a site's is that within a sphere whose radius is about 0.4 of its atom's shortest bond. That holds only a third to three quarters of a 4d or 5d ion's spin.", "A label such as F2 counts that element's sites, in the structure's order."], "caution": "Some of these results are doubtful; see the notes after them.", "values": {"magnetic_order": "ferromagnetic", "kind_of_order_is_decided_in_this_method": false, "net_moment_μB_per_formula_unit": 2.0, "magnetisation_T": 0.15, "site_moments_μB": {"Mo": 1.07, "F2": 0.03}, "list_of_orders": [{"order": "spins opposed in all of the Mo–Mo pairs at 4.92 Å, none at 5.30 Å and none at 6.50 Å", "energy_meV_per_magnetic_atom": -0.1}, {"order": "spins opposed in none of the Mo–Mo pairs at 4.92 Å, none at 5.30 Å and all at 6.50 Å", "energy_meV_per_magnetic_atom": 0.0}, {"order": "spins opposed in all of the Mo–Mo pairs at 4.92 Å, none at 5.30 Å and all at 6.50 Å", "energy_meV_per_magnetic_atom": 0.0}, {"order": "parallel spins", "energy_meV_per_magnetic_atom": 0}]}, "structure": {"cell": {"a": 4.921, "b": 5.304, "c": 6.498, "alpha": 75.03, "beta": 72.01, "gamma": 87.57}, "sites": [["Ge", "2i", 0.2868, 0.3976, 0.3298], ["Mo", "1a", 0, 0, 0], ["F", "2i", 0.093, 0.6989, 0.5282], ["F", "2i", 0.1708, 0.6453, 0.086], ["F", "2i", 0.249, 0.144, 0.1287], ["F", "2i", 0.29, 0.0922, 0.7156]], "relaxed_in": "r²SCAN+U+rVV10 (U = 2.7 eV on Mo)", "starting_structure": "a calculated one from the Alexandria database"}, "ground_state": {"method": "r²SCAN+U+rVV10", "program": "dft", "energy_above_hull_meV_per_atom": 106}, "notes_on_the_results": {"notes": ["By their coarse meshes of k-points, the list's energies can be several meV off.", "The lowest orders that were compared lie within 1 meV per magnetic atom of each other, so in this method the crystal would order only below about 10 K, if at all, unless other pairs of spins couple more strongly.", "The crystal's relaxation moved far from the starting structure.", "The magnetic order is undecided, since the lowest states are too close to rank with confidence. One of them has opposed spins and no net moment, and the values are for another.", "No state is clearly lower than this one, of those found from 13 collinear starts. The list's distances and energies, per Mo, are from rougher runs with fewer k-points, on the structure relaxed from parallel spins. With the full k-points, and relaxed only where that promised a gain, the best other state lies 0.1 meV per Mo lower. That is so slight that parallel spins are shown by convention. The gap depends on the order: in r²SCAN+U+rVV10 and on the same k-points, another state, with opposed spins and no net moment, has a gap that is 0.14 eV wider. The list leaves out further states, from +0.2 up.", "The electrons with a U may settle in several states, and this is the lowest that a search found in this cell.", "The gap in r²SCAN+U+rVV10 may be too narrow, but a U on Mo or W can also open a gap in a crystal that is really a metal."]}}